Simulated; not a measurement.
{"formula": "Fe2RhPd5", "space_group": "Pbam", "property": "electric field gradients and quadrupole couplings", "method": {"name": "r²SCAN", "program": "our DFT code", "known_error": "In our tests on 74 crystals, none a known magnet or with a U, 83 quadrupole couplings lay typically 10% from the measured ones, but small ones can be far off, and in four salts with nearly degenerate d orbitals Fe's Mössbauer splittings were mostly 1.6 to 3 times too large."}, "notes": ["The gradients are for atoms at rest. Vzz is the tensor's principal value of largest size. A coupling is the size of eQVzz/h, for the isotope's tabulated quadrupole moment Q (Stone, IAEA, INDC(NDS)-0833, 2021). A site's number counts its element's sites in the structure's order.", "The gradients are those of the magnetic state, whose order, uneven filling of the orbitals or slight distortion can give a site a gradient or an asymmetry that the structure's symmetry forbids. Where it makes a site's atoms differ, the largest is given. An NQR line leaves out the hyperfine field of that order, which would split it.", "The remaining notes are on the crystal's structure and ground state.", "r²SCAN puts the magnetic metals Cr, Fe and Co too low in energy beside many of their compounds, so one that has been made can seem unstable, most of all where that element is among its competing phases.", "r²SCAN can give a metal moments that are too large, or that the real one lacks, and can choose the wrong order."], "caution": "Some of these results are doubtful; see the notes after them.", "values": {"sites": {"Fe": {"Vzz_1e21_V_per_m2": 1.26, "asymmetry": 0.29}, "Rh": {"Vzz_1e21_V_per_m2": -1.47, "asymmetry": 0.3}, "Pd1": {"Vzz_1e21_V_per_m2": -2.03, "asymmetry": 0.3, "Vzz_axis": "at 45° to its shortest bond (to Pd)", "isotope": "105Pd", "quadrupole_coupling_size_MHz": 32.3, "highest_NQR_line_MHz": 9.54}, "Pd2": {"Vzz_1e21_V_per_m2": -2.22, "asymmetry": 0.38, "Vzz_axis": "along c", "isotope": "105Pd", "quadrupole_coupling_size_MHz": 35.5, "highest_NQR_line_MHz": 10.4}, "Pd3": {"Vzz_1e21_V_per_m2": -2.28, "asymmetry": 0.0, "Vzz_axis": "at 45° to its shortest bond (to Pd)", "isotope": "105Pd", "quadrupole_coupling_size_MHz": 36.4, "highest_NQR_line_MHz": 10.9}}}, "structure": {"cell": {"a": 5.464, "b": 10.92, "c": 3.824}, "sites": [["Fe", "4g", 0.2397, 0.1221, 0], ["Rh", "2b", 0, 0, 0.5], ["Pd", "2d", 0, 0.5, 0.5], ["Pd", "4g", 0.2458, 0.3757, 0], ["Pd", "4h", 0.0079, 0.7506, 0.5]], "relaxed_in": "r²SCAN", "starting_structure": "a calculated one from the Alexandria database"}, "ground_state": {"method": "r²SCAN", "program": "our DFT code", "energy_above_hull_meV_per_atom": 31, "magnetic_order": "ferromagnetic"}, "notes_on_the_results": {"notes": ["By Löwdin's projections, Pd1's d orbitals hold 9.31 electrons, and dxy + dx²−y² − (dxz + dyz)/2 − dz² is +0.02, with z along the axis of Vzz; Pd2's d orbitals hold 9.31 electrons, and dxy + dx²−y² − (dxz + dyz)/2 − dz² is +0.01, with z along the axis of Vzz; Pd3's d orbitals hold 9.33 electrons, and dxy + dx²−y² − (dxz + dyz)/2 − dz² is +0.01, with z along the axis of Vzz. These counts move charge from anions to cations, so they compare only between sites with like neighbours, and to about 0.03 electron. A positive imbalance makes Vzz more positive, but uneven p orbitals, which aren't counted, often outweigh it.", "The gradient at Pd1, Pd2 and Pd3 is what is left of large parts that cancel. In our repeats of gradients over 0.3 × 10²¹ V/m² that passed our other checks, our DFT code's and VASP's sizes differed by over a quarter at 3 of 36 sites of Pd and 12 of 55 of Pt.", "At Fe and Rh, a coarser mesh of k-points may change the gradient by up to a quarter, or by 0.04 × 10²¹ V/m² where it is small.", "The remaining notes are on the crystal's structure and ground state.", "The ground state leaves out spin–orbit coupling, which is strong on Rh, and can change or remove the moments, and with them the order and any gap."]}, "run_times": {"this_property": ["Our DFT code, r²SCAN single point with electric field gradients, 2 runs (16 atoms, spin-polarised): 2.1 min (420 k-points) and 2.5 min (840 k-points) on 16 vCPUs (Intel Xeon).", "Our DFT code, r²SCAN single point (16 atoms, 420 k-points, spin-polarised): 1.8 min on 16 vCPUs (Intel Xeon).", "Together these used 1.7 vCPU-hours."]}}